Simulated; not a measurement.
{"formula": "Rb2NpCl4F2", "space_group": "C2/m", "property": "magnetic ground state among collinear orders", "method": {"name": "r²SCAN+rVV10", "program": "dft", "known_error": "On compounds of Ce, Yb and the actinides in our tests, it told rightly whether a magnet has a net moment or is an antiferromagnet in 29 of 41, and gave moments to 30 of 43 that have no magnetic order."}, "notes": ["The moments are spins alone, and a site's is that within a sphere whose radius is about 0.4 of its atom's shortest bond.", "A partly filled 5f shell has several states in r²SCAN, and a calculation can end in one that is up to 0.1 eV per atom above the lowest, with another gap and another ranking of the magnetic orders.", "The moments on neptunium are the spins alone, without the orbital moment, which opposes the spin and is usually as large or larger. The real moments on neptunium, and their order, may be quite different, or they may vanish.", "r²SCAN puts the filled 5f levels of neptunium too high and the empty ones too low, so the real gap may be much wider than r²SCAN's, as it was by 1.5 to 2 eV in our tests of three dioxides."], "caution": "Some of these results are doubtful; see the notes after them.", "values": {"magnetic_order": "ferromagnetic", "kind_of_order_is_decided_in_this_method": false, "net_moment_μB_per_formula_unit": 3.0, "magnetisation_T": 0.15, "site_moments_μB": {"Np": 2.51}, "list_of_orders": [{"order": "spins opposed in half of the Np–Np pairs at 5.59 Å and none at 6.85 Å", "energy_meV_per_magnetic_atom": -191}, {"order": "spins opposed in all of the Np–Np pairs at 5.59 Å and none at 6.85 Å", "energy_meV_per_magnetic_atom": -0.1}, {"order": "spins opposed in none of the Np–Np pairs at 5.59 Å and all at 6.85 Å", "energy_meV_per_magnetic_atom": 0.0}, {"order": "spins opposed in none of the Np–Np pairs at 5.59 Å and half at 6.85 Å", "energy_meV_per_magnetic_atom": 0.0}, {"order": "parallel spins", "energy_meV_per_magnetic_atom": 0}]}, "structure": {"cell": {"a": 11.446, "b": 7.467, "c": 5.593, "beta": 100.07}, "sites": [["Rb", "4i", 0.3355, 0, 0.682], ["Np", "2a", 0, 0, 0], ["Cl", "8j", 0.105, 0.2575, 0.7909], ["F", "4i", 0.144, 0, 0.2877]], "relaxed_in": "r²SCAN+rVV10", "starting_structure": "a calculated one from the Alexandria database"}, "ground_state": {"method": "r²SCAN+rVV10", "program": "dft", "energy_above_hull_meV_per_atom": 16}, "notes_on_the_results": {"notes": ["By their coarse meshes of k-points, the list's energies can be several meV off.", "The magnetic order is undecided, since the lowest states are too close to rank with confidence. One of them has opposed spins and no net moment, and the values are for another.", "This is the lowest state found from ten collinear starts. The list's distances and energies, per Np, are from rougher runs with fewer k-points, on the structure relaxed from parallel spins. With the two compared states relaxed and with the full k-points, the best other state (spins opposed in all of the pairs at 5.59 Å and none at 6.85 Å) lies within 0.1 meV per Np of it. The list leaves out further states, from 0.0 up.", "The rougher runs and the final ones disagree by far more than their k-points explain, so they probably reached different fillings of the orbitals. So the differences from parallel spins in the list aren't couplings of the spins, and the order is in doubt.", "Its bands and formation energy have no values with spin–orbit coupling, since the further runs for that didn't find the crystal's gap again, even without the coupling.", "The sizes of their spin moments in μB with the coupling, and in brackets without it, are: Np 2.38 (2.50), net 2.87 (3.00) per formula unit."]}}